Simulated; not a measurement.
{"formula": "MgCd2Se3", "space_group": "Imm2", "property": "phonon spectrum", "method": {"name": "harmonic phonons by finite displacements in r²SCAN+rVV10", "program": "The DFT code for the forces and phonopy 4.13 for the dynamical matrices, with our own scripts for the force constants, their interpolation and the sums", "known_error": "In our tests of r²SCAN on insulators without moments, the highest optical frequency at Γ, without any longitudinal shift, was typically 1.3% from the measured one (91 crystals) and the entropy at 298 K 1.2% (62), with nine in ten within about 6 and 4%, but one soft polar mode was 30% too low. Those tests had phonopy's usual interpolation, and not this one, which hasn't been tested against measurement. It's least sure for the softest sound waves, which it can make too stiff or too soft, and so for the displacements, above all in layers, chains or molecules."}, "notes": ["The force constants are from frozen waves at 5 distinct wavevectors, on a superlattice that is at least 8 Å across.", "The LO–TO splitting is from Born charges and ε∞ found by perturbation theory with r²SCAN.", "The optical frequencies at Γ are without the shift of the longitudinal modes.", "On a superlattice under 10 Å across the displacements may be off by 5% or more, since it has few of the long waves on which they rest.", "The sums over the modes are given whether or not the crystal survives to each temperature, and leave out anharmonicity and thermal expansion.", "An instability between the calculated wavevectors could be missed, as could a weak one to a uniform strain.", "The Debye temperature is that of a Debye spectrum with the same mean frequency, and can lie far from the usual one, which rests on the sound waves.", "Wavevectors q are in the reciprocal axes of the conventional cell. After ≡ comes the shortest equivalent one.", "The remaining notes are on the crystal's structure and ground state.", "The gap in r²SCAN+rVV10 is typically 20 to 30% too narrow, by our tests."], "structure": {"cell": {"a": 4.279, "b": 12.809, "c": 6.035}, "sites": [["Mg", "2a", 0, 0, 0], ["Cd", "4d", 0, 0.3343, 0.9967], ["Se", "2b", 0, 0.5, 0.7349], ["Se", "4d", 0, 0.1628, 0.7537]], "relaxed_in": "r²SCAN+rVV10", "starting_structure": "a calculated one from the Alexandria database"}, "values": {"has_imaginary_modes": false, "highest_frequency_cm-1": 308, "optical_frequencies_at_gamma_cm-1": [42, 59, 69, 76, 143, 148, 170, 170, 171, 178, 184, 186, 280, 280, 285], "highest_longitudinal_frequency_at_gamma_cm-1": 308, "frequencies_at_zone_boundary_cm-1": {"q = (0, 0, 1) ≡ (0, 1, 0)": [29, 33, 43, 51, 55, 56, 83, 110, 164, 169, 175, 178, 179, 189, 191, 280, 292, 300], "q = (0, 1/2, 1/2)": [34, 36, 37, 44, 55, 56, 94, 122, 147, 173, 174, 174, 183, 187, 194, 280, 288, 300], "q = (1/2, 0, 1/2)": [36, 36, 47, 62, 72, 76, 139, 140, 157, 171, 172, 179, 186, 188, 189, 274, 284, 290], "q = (1/2, 1/2, 0)": [44, 45, 46, 58, 63, 78, 125, 139, 165, 174, 177, 179, 181, 189, 191, 275, 287, 291]}, "dispersion_cm-1": {"(ζ, 0, 0)": {"ζ = 0": [0, 0, 0, 42, 60, 69, 76, 143, 148, 170, 171, 178, 184, 186, 194, 280, 285, 302], "ζ = 1/4*": [26, 40, 56, 59, 65, 66, 92, 150, 157, 167, 168, 180, 184, 185, 195, 278, 283, 298], "ζ = 1/2*": [40, 45, 49, 57, 60, 81, 124, 149, 154, 175, 178, 178, 185, 186, 191, 275, 287, 290], "ζ = 3/4*": [31, 42, 43, 49, 55, 79, 113, 124, 156, 172, 177, 181, 184, 186, 190, 282, 289, 293], "ζ = 1": [29, 33, 43, 51, 55, 56, 83, 110, 164, 169, 175, 178, 179, 189, 191, 280, 292, 300]}, "(0, ζ, 0)": {"ζ = 0": [0, 0, 0, 42, 59, 69, 77, 148, 148, 170, 170, 175, 178, 186, 196, 280, 285, 304], "ζ = 1/4*": [9, 16, 24, 41, 58, 67, 74, 139, 154, 169, 170, 178, 179, 186, 195, 280, 286, 304], "ζ = 1/2*": [18, 30, 39, 46, 57, 61, 70, 129, 159, 170, 170, 179, 183, 185, 193, 280, 288, 302], "ζ = 3/4*": [25, 36, 40, 52, 57, 58, 74, 118, 163, 170, 173, 179, 180, 188, 191, 280, 291, 301], "ζ = 1": [29, 33, 43, 51, 55, 56, 83, 110, 164, 169, 175, 178, 179, 189, 191, 280, 292, 300]}, "(0, 0, ζ)": {"ζ = 0": [0, 0, 0, 42, 59, 70, 76, 143, 152, 170, 171, 175, 178, 184, 199, 280, 280, 308], "ζ = 1/4*": [23, 25, 40, 46, 57, 64, 65, 143, 144, 172, 175, 177, 180, 184, 195, 280, 283, 306], "ζ = 1/2*": [35, 37, 37, 44, 48, 56, 93, 131, 140, 174, 174, 174, 183, 187, 193, 280, 288, 301], "ζ = 3/4*": [30, 33, 35, 38, 51, 57, 101, 124, 144, 171, 177, 178, 181, 188, 193, 280, 295, 295], "ζ = 1": [29, 33, 43, 51, 55, 56, 83, 110, 164, 169, 175, 178, 179, 189, 191, 280, 292, 300]}}, "density_of_states": {"bin_width_cm-1": 20, "percent_of_modes": [0, 8, 15, 9, 2, 2, 5, 7, 16, 17, 0, 0, 0, 3, 13, 1]}, "mean_frequency_cm-1": 147, "mean_frequency_by_element_cm-1": {"Mg": 250, "Cd": 100, "Se": 144}, "debye_temperature_of_the_mean_frequency_K": 282, "widest_gap_cm-1": 75, "branch_groups": [{"branches": 15, "range_cm-1": [0, 199], "kinetic_energy_percent": {"Se": 56, "Cd": 40}}, {"branches": 3, "range_cm-1": [274, 308], "kinetic_energy_percent": {"Mg": 81, "Se": 18}}], "zero_point_energy_meV_per_atom": 27.3, "vibrational_free_energy_meV_per_atom": {"50 K": 26, "100 K": 20, "200 K": -5, "298 K": -41, "600 K": -194, "1000 K": -456}, "vibrational_entropy_J_per_K_mol_atoms": {"50 K": 7.2, "100 K": 16.4, "200 K": 30.3, "298 K": 39.5, "600 K": 56.4, "1000 K": 69.1}, "isochoric_heat_capacity_J_per_K_mol_atoms": {"50 K": 9.7, "100 K": 17.1, "200 K": 22.3, "298 K": 23.6, "600 K": 24.6, "1000 K": 24.8}, "isochoric_specific_heat_at_298_K_J_per_g_K": 0.292, "mean_on_site_force_constant_N_per_m": {"Mg": 98, "Cd": 90, "Se": 117}, "rms_displacement_along_one_axis_at_298_K_Å": {"Mg": 0.135, "Cd": 0.148, "Se": 0.129}, "rms_displacement_along_one_axis_at_0_K_Å": {"Mg": 0.061, "Cd": 0.048, "Se": 0.047}, "rms_displacement_by_axis_at_298_K_Å": {"Mg": {"a": 0.134, "b": 0.132, "c": 0.138}, "Cd": {"a": 0.146, "b": 0.144, "c": 0.153}, "Se": {"a": 0.127, "b": 0.125, "c": 0.133}}}, "ground_state": {"method": "r²SCAN+rVV10", "program": "dft", "energy_above_hull_meV_per_atom": 9, "magnetic_order": "none"}, "notes_on_the_results": {"notes": ["For the interpolation, each force constant, apart from the dipoles' part, which is summed by Ewald's method, is shared among its pair's periodic images, with weights that fall as the seventh power of their distance, and the shares are then adjusted to meet Born and Huang's conditions of rotational invariance and zero stress. That leaves the modes at the superlattice's own wavevectors as they were calculated.", "The zone's boundary is listed only where a wave doubles the cell. The softest mode there has 63% of its kinetic energy on Cd and 37% on Se, and moves the atoms mostly along a.", "The dispersion's lines are in the reciprocal axes of the conventional cell, and run from Γ up to the wave that doubles the primitive cell. A point with * is interpolated, which is least sure for the lowest branches, and can make a real mode imaginary, or an imaginary one real. At ζ = 0 the longitudinal modes have their shift for that direction. On a superlattice under 10 Å across, a low mode with * can be off by half or more, as one was in our test of HfVGe."]}, "run_times": {"this_property": ["r²SCAN+rVV10 single point, 13 runs (6 atoms, 192 k-points): 19 to 37 s each on 4 vCPUs (AMD EPYC), summing to 5.5 min.", "r²SCAN+rVV10 single point, 37 runs (12 atoms, 96 k-points): 14 to 31 s each on 16 vCPUs (AMD EPYC), summing to 12 min.", "r²SCAN DFPT permittivity and Born charges with their ground state (6 atoms, 120 k-points, further k-points of its own for the field's response): 24 s on 16 vCPUs (AMD EPYC).", "phonopy, phonon spectrum and thermal properties from given force constants (6 atoms): 3 s on 4 vCPUs (AMD EPYC).", "phonopy, phonon spectrum and thermal properties from given force constants (6 atoms): 10 s on 1 vCPU (Intel Xeon).", "phonopy, phonon density of states from given force constants (6 atoms): 4 s on 1 vCPU (Intel Xeon).", "phonopy, phonon dispersion from given force constants (6 atoms): 1 s on 1 vCPU (Intel Xeon).", "Together these used 3.7 vCPU-hours."]}}